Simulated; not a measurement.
{"formula": "Cs2Li2TiO4", "space_group": "P-1", "property": "orbital make-up of the electronic states", "method": {"name": "r²SCAN, with Löwdin's projections of the states", "program": "our DFT code", "known_error": "In our tests on 61 crystals, our DFT code and VASP agreed within 0.05 eV on a centre and 1 point on a share nine times in ten, but another choice of orbitals often changes a share by 10 to 60% of itself, and typically moves a centre by 0.1 eV, or by 0.3 for an early metal's d and 0.7 for a metal's p."}, "notes": ["Our DFT code projects the states on free atoms' orbitals, made orthogonal by Löwdin's method, and our own script averages over energy, so counts and shares are approximate.", "A shell's centre is the mean energy of the middle 80% of its filled states, over all its element's atoms, and its marks are the means around their 10% and 90% points. Its count includes its share of the bonds, so a formally empty shell has one too.", "What a shell has below the lowest energy that is counted, as in the 2s bands of N, O and F, is left out, so its count can be short.", "Energies are from the valence-band top, and states are counted down to −12 eV, or −17 for Cs 5p. A shell may have gaps between its marks, so its centre is a mean and needn't be a level. Weight in a distant band can pull a mark far out, and the centre too.", "The shares of the highest filled and the lowest empty state are means over any states that are degenerate with them. Those within 0.3 eV can differ, since a flatter band nearby can outweigh that state.", "The empty d shell of Cs isn't projected on, so the other atoms' shares take in part of that weight.", "These states are calculated without spin–orbit coupling, which would split Cs 5p.", "The remaining notes are on the crystal's structure and ground state.", "In a wide-gap oxide of Ti, V, Nb, Ta, Mo or W, the gap in r²SCAN is typically 0 to 15% below the measured edge of absorption, by our tests."], "caution": "Some of these results are doubtful; see the notes after them.", "values": {"filled_shells": {"Cs 5p": {"electrons_per_atom": 5.9, "centre_eV": -7.19, "lower_mark_eV": -7.8, "upper_mark_eV": -6.4}, "Ti 3d": {"electrons_per_atom": 2.2, "centre_eV": -1.88, "lower_mark_eV": -2.4, "upper_mark_eV": -1.3}, "O 2p": {"electrons_per_atom": 5.2, "centre_eV": -1.25, "lower_mark_eV": -2.3, "upper_mark_eV": -0.3}}, "shares_within_0.3_eV_of_the_valence_band_top_percent": {"O 2p": 95, "Ti 3d": 1, "the rest": 4}, "shares_within_0.3_eV_of_the_conduction_band_bottom_percent": {"Ti 3d": 24, "O 2p": 7, "the rest": 69}, "shares_of_the_highest_filled_state_percent": {"O 2p": 95, "Ti 3d": 1, "the rest": 4}, "shares_of_the_lowest_empty_state_percent": {"Ti 3d": 14, "O 2p": 4, "the rest": 81}}, "structure": {"cell": {"a": 5.795, "b": 5.903, "c": 9.387, "alpha": 83.46, "beta": 74.31, "gamma": 86.66}, "sites": [["Cs", "2i", 0.0308, 0.1474, 0.2831], ["Cs", "2i", 0.2831, 0.7262, 0.0147], ["Li", "2i", 0.1932, 0.5846, 0.4248], ["Li", "2i", 0.4299, 0.1793, 0.4402], ["Ti", "2i", 0.36, 0.3189, 0.7099], ["O", "2i", 0.13, 0.3619, 0.6047], ["O", "2i", 0.2389, 0.2047, 0.8987], ["O", "2i", 0.4038, 0.8626, 0.4021], ["O", "2i", 0.4767, 0.4265, 0.291]], "relaxed_in": "r²SCAN", "starting_structure": "a calculated one from the Materials Project"}, "ground_state": {"method": "r²SCAN", "program": "our DFT code", "energy_above_hull_meV_per_atom": 0, "magnetic_order": "none"}, "notes_on_the_results": {"notes": ["The highest energy at which Cs 5p holds most of the states is −6.22 eV, and the next band begins 3.65 eV above that.", "The rest of the states lies in shells that aren't named, such as most elements' outer s, or in no orbital, as between the atoms. At the conduction-band bottom it is so large that the named shells are a poor description. Most metals' empty p shells aren't projected on, so their neighbours' counts and shares take in part of that weight."]}, "run_times": {"this_property": ["Our DFT code, r²SCAN single point with density of states (18 atoms, 75 k-points, 700-point k-mesh for the density of states): 49 s on 16 vCPUs (AMD EPYC)."]}}